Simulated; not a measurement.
{"film": "amorphous In–Ti oxide (In:Ti = 5:1)", "defect": "one added H", "series": "Added H atoms in amorphous In–Ti oxide (In:Ti = 5:1), from site to site", "method": "Plane-wave PAW DFT in our DFT code, at the one k-point (¼, ¼, ¼) and at the film's own fixed lattice. r²SCAN found the structures, with the middle of a smooth cutoff at 330 eV in the searches and then at 540 eV. HSE06, DD-PBE0 and HISS are single points at those structures, at 510 eV. DD-PBE0 has 1/ε∞ = 0.24 of exact exchange, by the film's calculated ε∞, and HISS is a double range-separated hybrid. An even number of electrons was relaxed without spin, and then tested for a lower magnetic state in r²SCAN, but in the hybrids' single points only at saddles with a narrow gap, and where Ti has about a fifth or more of r²SCAN's highest filled level. \"HSE06, relaxed\" is no single point, but has each structure converged again in HSE06. At each charge DFT relaxed starting structures about the site, and for a full shell that stayed there a learned potential proposed more. The lowest form at the site was taken, which needn't be the lowest in the cell. Where hops were searched, it then settled, step by step, into any lower minimum that it reaches with its electrons kept, either over less than 0.2 eV or, if that minimum is no hop away, by a way no higher than its lowest hop. Values are for the settled form unless they say otherwise. No search was made for single electrons on one or two Ti ions, which r²SCAN may not hold. H was searched throughout one sphere, of radius 3.5 Å about an O, so its forms lie at different places. At +1 it's a hydroxyl. At −1 it was searched as H⁻ on metal, and separately as a hydroxyl beside two electrons that metals trap within 4.2 Å of the H, and a level takes the lower of those in each method unless it says otherwise. That second search mostly began by drawing two metals together as the O between them made way, or by making room for a lone pair on any Sn, Sb or Ge. It had no learned potential, hops or settling, so how fast its form arises is unknown, and charge 0 wasn't started from it. A formation energy has the Fermi level at the conduction edge, counts O from ½O₂ and H from ½H₂ at rest, and has Kumagai and Oba's correction for a charge's images. A level (q/q′) is the Fermi level at which those charges tie. Levels are counted from the same method's conduction edge in the perfect cell, with its atoms at rest, so a negative one is in the gap and a positive one in the band. That edge is at Γ, from a 2×2×2 mesh. Electrons that spread over more than a quarter of the atoms are the band's, and give no value. Atoms' shares and charges, lengths and harmonic wavenumbers are r²SCAN's. A free energy adds the ideal gas and three modes for each atom that comes or goes, and no other change in the film's vibrations or edges. To see whether the glass itself had relaxed, each full shell's form was undone, with any missing O put back in the best of up to 25 holes. A form one hop away wasn't, and may include such a gain. It's the end of one of the lowest few hops, and others may end lower. A metal counts as bonded to O and to H within 2.65 and 2.45 Å for In and 2.55 and 2.3 Å for Ti. A bond to O is broken or made if it passes that by 0.15 Å on both sides. Coordinates are in Å from the O, the vacant site, the H or the middle of two H.", "film's_making": "The film is modelled by 6 cubic and periodic cells of 155 atoms, with no surface and no hydrogen of their own. They're fully oxidised (In at +3, Ti at +4), so no cation dopes them, and they have no carriers. A learned potential cooled each from a melt, at 30 K/ps from 1,900 to 700 K, at no pressure. Its cations began mixed at random, and cells so small can't show whether they would separate. 1 more of this film's cells was dropped for beginning to crystallise. r²SCAN relaxed the cells to zero pressure, though a cube keeps a shear stress, mostly of 1 to 2 GPa, and aged them: it put a vacancy (neutral, and +2) or a proton at each O, or a hydride beside each metal atom, relaxed, undid that and relaxed again, and kept forms that were over 0.04 eV lower with no O–O or metal–metal bond. A wider search can still find lower ones. A sputtered or ALD film isn't made so, and its structure may differ.", "known_errors": "A random sample of defects was repeated, across some tens of amorphous oxides of In or Sn with various other cations. At the same structures, 34 r²SCAN levels differed in VASP by 0.03 eV, and 70 formation energies by 0.05 (root mean squares; 2 and 4% of the gap). From each method's conduction edge, 136 levels lay on average 0.53 eV higher in r²SCAN than in the RPA with G₀W₀'s edge, and 0.38 higher in HSE06 (20 and 14% of G₀W₀'s gap). DD-PBE0's and HISS's differed from the RPA's by 2 and 4% of it (root mean squares), though their gaps are 19 and 23% wider. None of those was a one-electron level, or that of a hydroxyl's own search. At 16 sites in ten oxides with other cations than In, Ga and Zn, about 50% more starts were added to r²SCAN's search for a hydroxyl at −1. Fourteen kept their energy within 0.05 eV. One came out 0.09 eV higher, and one 0.74 lower, which lowers its level by about a third of r²SCAN's gap. The following tests are of the same methods in amorphous In–Ga–Zn oxides. At 34 sites r²SCAN's search was repeated with twice the effort and another seed. Of their 60 forms, 49 kept their energy within 0.05 eV. Seven came out lower, by up to 0.4 eV (about 30% of r²SCAN's gap), and four higher, by up to 0.75. Forms in five compositions were relaxed again in cells eight times as large, in r²SCAN at the lower cutoff and with no new search. Some bare vacancies then gave their electrons to the band, and fell by 0.4 to 1.5 eV (30% of r²SCAN's gap or more), so the small cell can hold forms that a film wouldn't. They were all three neutral ones whose filled level lay within 0.3 eV of the conduction edge, three of 13 from there to 0.7, and seven of nine at +1 within 0.6, but none of 13 deeper forms. With electrons kept at the defect, 39 levels moved by 0.05 eV (root mean square; 4% of that gap), and 81 formation energies by 0.06, but 20 others, in which more than five atoms move over 0.5 Å, by 0.18 (15%). Those tests were made before the hydroxyl was searched at −1. With about twice the starts its energy stayed within 0.05 eV at 17 of 24 sites, fell at six, by up to 0.3 eV (about 25% of r²SCAN's gap), and rose at one, by 0.4. A site then also starts from the whole cell's other minima, which lowered about one in eight, by a median of 0.3 eV and up to 1.2. Others may be missed by as much. In cells eight times as large, 20 forms with two electrons trapped beside one H were relaxed again too. Five of the nine whose filled level lay over r²SCAN's conduction edge or within 0.3 eV of it gave them to the band, but none of 11 deeper ones. With their electrons kept, their levels moved by 0.05 eV (root mean square; 3% of r²SCAN's gap). With the hydroxyl, 13 r²SCAN levels differed in VASP by 0.02 eV (2% of the gap), and 11 lay on average 0.57 eV over the RPA's, HSE06's 0.36 over, DD-PBE0's 0.04 under and HISS's 0.06 over (19, 12, 1 and 2% of G₀W₀'s gap). The correction for images puts its whole charge at the H, which by a model of two point charges lowers its level by about 0.02 eV.", "lab_check": "Nothing that this method gives for defects in this film has been checked against measurements. Against six measured amorphous oxides with Sn or Mg, HSE06's gaps were on average 31% too narrow, and HISS's and DD-PBE0's 12 and 15% off (root mean squares). What follows is of the same method in oxides of In, Ga and Zn alone. We found no measured thermodynamic level or formation energy of this defect in an amorphous film, so those and their trends with composition are unchecked. r²SCAN and HSE06 make H a shallow donor in crystalline ZnO, In₂O₃ and β-Ga₂O₃, as H or muonium is observed to be, while DD-PBE0 and HISS put its (+1/−1) level 0.3 eV under β-Ga₂O₃'s conduction edge. In dense amorphous InGaZnO₄ each method makes the lowest H⁺ stabler than the lowest H⁻ up to the conduction edge, in all eight cells, and in HSE06 no neutral atom was stable at any of 58 sites, as measured carriers and muons imply. A hydroxyl beside two trapped electrons, which was searched after that check, is stabler than the cell's lowest H⁺ at the edge in one of them in DD-PBE0 and HISS, and in none in r²SCAN or HSE06. With no bar set, H⁻'s filled level there (at the 50 or so sites where it stood out from the valence band) was on average 27% shallower in HSE06 than a measured state that grows with H but may be OH's, and 3 to 6% deeper in HISS and DD-PBE0. Five of hydrogen's harmonic wavenumbers in crystalline ZnO and In₂O₃ were 5.3% from measured ones in r²SCAN (root mean square, with the stretches' anharmonicity taken out), which just misses our bar of 5%. HSE06's gap of amorphous InGaZnO₄ is 21% under measured ones, and DD-PBE0's and HISS's are 8 to 9% over.", "cell": {"atoms": "In50 Ti10 O95", "side_Å": 12.73, "film's_density_g/cm³": 6.37}, "site": "cell 2, site 141, an O that was chosen at random, apart from its cell's others", "cell's_gap_eV": {"r²SCAN": 1.69, "HSE06": 2.64, "DD-PBE0": 3.26, "HISS": 3.56, "HSE06, relaxed": 2.69}, "calculated_static_permittivity_in_the_correction": 18.1, "charges": [{"charge": "+1", "starting_structures": "58, of which 10 went to another place or bonding", "hydrogen_is": "a hydroxyl", "hydrogen": [{"nearest_O_Å": 1.006, "next_O_Å": 1.53, "between_those_O_Å": 2.53, "nearest_O's_metals": "In at 2.14 Å (6 O), In at 2.20 Å (6 O), In at 2.29 Å (6 O)", "Bader_charge_e": 0.64}], "from_the_chosen_site_Å": 0.91, "film's_change": {"furthest_move": "In by 1.07 Å", "move_over_0.5_Å": "1 In and 3 O", "bonds_broken": "5 In–O and 1 Ti–O", "bonds_made": "4 In–O and 1 Ti–O"}, "atoms_within_3.5_Å_xyz": "H 0.00 0.00 0.00; O 0.95 0.27 -0.21; O -1.41 -0.53 0.28; Ti -1.27 -1.87 1.57; In -2.17 1.41 1.01; O -0.57 2.64 0.66; In 1.27 0.21 -2.47; In 1.58 2.30 -0.01; In 2.64 -0.95 0.51; O -0.07 -1.44 -2.78; In -1.89 -1.78 -1.79; O -0.41 1.69 -2.74; O 2.50 -1.30 -1.64; O -2.81 1.60 -1.02; O -1.56 -3.11 -0.14; O 1.89 -1.07 2.74", "H's_wavenumbers_cm⁻¹": [2856, 1130, 1028], "formation_energy_eV": {"r²SCAN": -1.32, "HSE06": -1.32, "DD-PBE0": -1.02, "HISS": -1.11, "HSE06, relaxed": -1.33}, "of_which_the_images'_correction_in_r²SCAN_eV": 0.07}, {"charge": "0", "searched_without": "any start from the hydroxyl beside trapped electrons, which with one electron may be a form too, and the lowest", "starting_structures": "2, of which 1 trapped their charge elsewhere in the film and 1 gave electrons to the conduction band", "no_form": "r²SCAN found none here, and the hybrids weren't tried."}, {"charge": "−1", "searched_as": "H⁻ on metal", "starting_structures": "45, of which 12 went to another place or bonding and 6 gave electrons to the conduction band", "hydrogen_is": "H on metal", "hydrogen": [{"nearest_O_Å": 2.507, "its_metals": "In at 1.95 Å (5 O), In at 2.09 Å (5 O), In at 2.25 Å (5 O)", "Bader_charge_e": -0.51}], "from_the_chosen_site_Å": 2.99, "film's_change": {"furthest_move": "O by 2.57 Å", "move_over_0.5_Å": "6 O, 3 In and 1 Ti", "bonds_broken": "8 In–O and 2 Ti–O", "bonds_made": "5 In–O and 1 Ti–O"}, "atoms_within_3.5_Å_xyz": "H 0.00 0.00 0.00; In 1.56 -0.79 0.86; In -1.97 0.69 -0.08; In 0.85 0.73 -1.95; O 2.36 0.78 -0.35; O -2.25 -1.36 -0.16; O -1.26 0.40 -2.32; O -1.71 1.05 1.93; O 0.62 2.61 -1.21; O 1.29 -2.64 -0.32; In -0.85 -2.80 0.47; O 0.51 -2.02 2.12; O 1.75 0.61 2.55; O 1.34 -1.10 -2.72; In -0.13 1.70 2.96", "H's_wavenumbers_cm⁻¹": [1337, 870, 636], "highest_filled_Kohn–Sham_level_with_over_8%_on_H,_where_near_or_over_the_valence_edge_eV": {"HSE06": -2.49, "DD-PBE0": -3.11, "HISS": -3.33, "HSE06, relaxed": -2.54}, "formation_energy_eV": {"r²SCAN": 1.03, "HSE06": 0.74, "DD-PBE0": 0.46, "HISS": 0.27, "HSE06, relaxed": 0.72}, "of_which_the_images'_correction_in_r²SCAN_eV": 0.04}, {"charge": "−1", "searched_as": "a hydroxyl beside two trapped electrons", "starting_structures": "88, of which 18 went to another place or bonding, 40 gave electrons to the conduction band and 6 trapped their charge elsewhere in the film, but the structure given came from the searches for H⁻ and its hops", "hydrogen_is": "a hydroxyl", "hydrogen": [{"nearest_O_Å": 0.967, "next_O_Å": 2.02, "between_those_O_Å": 2.49, "nearest_O's_metals": "Ti at 2.08 Å (6 O), In at 2.13 Å (6 O)", "Bader_charge_e": 0.55}], "trapped_electrons": {"of_the_highest_filled_level": "In with 4 O has 19% (and gains 0.59 e), In with 5 O has 13% (and gains 0.41 e)", "closest_of_those_metals": "In–In at 2.83 Å, against 3.19 in the perfect film"}, "from_the_chosen_site_Å": 1.01, "film's_change": {"furthest_move": "O by 1.59 Å", "move_over_0.5_Å": "6 O, 1 In and 1 Ti", "bonds_broken": "7 In–O and 1 Ti–O", "bonds_made": "3 In–O and 2 Ti–O"}, "atoms_within_3.5_Å_xyz": "H 0.00 0.00 0.00; O 0.39 -0.45 0.77; O -2.00 -0.29 0.06; Ti -1.25 -1.55 1.42; In 2.49 -0.69 0.58; In 1.19 2.40 -0.13; In 1.13 0.71 -2.41; O 2.25 -0.93 -1.57; O -0.26 -1.00 -2.75; In -2.40 1.63 0.83; In -2.10 -1.37 -1.82; O -0.84 2.93 0.65; O -1.62 -2.81 -0.19; O -0.03 -2.96 1.80", "H's_wavenumbers_cm⁻¹": [3655, 860, 613], "trapped_electrons'_Kohn–Sham_level_eV": {"r²SCAN": -0.12, "HSE06": -0.54, "DD-PBE0": -1.13, "HISS": -0.9, "HSE06, relaxed": -0.71}, "formation_energy_eV": {"r²SCAN": 0.61, "HSE06": 0.35, "DD-PBE0": 0.07, "HISS": 0.12, "HSE06, relaxed": 0.29}, "of_which_the_images'_correction_in_r²SCAN_eV": 0.07, "relaxed_at_+1,_in_r²SCAN_at_the_lower_cutoff": {"over_the_form_given_at_+1_eV": 0.0, "film's_furthest_atom_from_its_first_place_Å": 1.06}}], "level_(+1/−1)_from_the_conduction_edge_eV": {"r²SCAN": 0.96, "HSE06": 0.83, "DD-PBE0": 0.55, "HISS": 0.62, "HSE06, relaxed": 0.81}, "that_level_with_each_form_at_−1_eV": {"searched as H⁻ on metal": {"r²SCAN": 1.17, "HSE06": 1.03, "DD-PBE0": 0.74, "HISS": 0.69, "HSE06, relaxed": 1.02}, "searched as a hydroxyl beside two trapped electrons": {"r²SCAN": 0.96, "HSE06": 0.83, "DD-PBE0": 0.55, "HISS": 0.62, "HSE06, relaxed": 0.81}}, "stable_charge_at_the_conduction_edge,_before_any_hop": {"r²SCAN": "+1", "HSE06": "+1", "DD-PBE0": "+1", "HISS": "+1", "HSE06, relaxed": "+1"}, "those_methods_agree_on_it": true, "notes": ["In the first form at −1, the film doesn't go back once the defect is undone, but in r²SCAN stays 0.72 eV over where it began.", "In the second form at −1, in r²SCAN, the highest filled level lies over the conduction edge or within 0.3 eV of it, so in a larger cell the band may take its electrons.", "In the second form at −1, the film doesn't go back once the defect is undone, but in r²SCAN stays 0.81 eV over where it began."], "note_on_the_runs": "A run of rough relaxations has up to four, with the time of all and the steps of the longest.", "run_times": ["rough r²SCAN relaxations of a search, in our DFT code, 58 runs (155 to 156 atoms): 60 to 2,621 s each on 4 vCPUs (AMD EPYC, Intel Xeon).", "relaxations with a learned potential, and not DFT, 2 runs (156 atoms): 7 s each on one shared H100.", "r²SCAN relaxation and single point, in our DFT code, 7 runs (155 to 156 atoms): 185 to 450 s each on 8 vCPUs (AMD EPYC, Intel Xeon).", "single points in HSE06, DD-PBE0, HISS, with the search for lower states, in our DFT code, 4 runs (155 to 156 atoms): 41 to 48 s each on one H100.", "HSE06 relaxation and single point, in our DFT code, 4 runs (155 to 156 atoms): 22 to 24 s each on one H100.", "r²SCAN force constants by finite differences, in our DFT code, 3 runs (156 atoms): 318 to 829 s each on 8 vCPUs (AMD EPYC, Intel Xeon).", "the molecule H₂ in each method, in our DFT code (2 atoms): 312 s on 8 vCPUs (Intel Xeon).", "single points in r²SCAN, HSE06, DD-PBE0, HISS, with the search for lower states, in our DFT code (155 atoms): 115 s on one H100.", "single points in HSE06, with the search for lower states, in our DFT code (155 atoms): 35 s on one H100."]}